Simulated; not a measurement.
{"formula": "Sr2MgGe2O7", "space_group": "P-42_1m", "property": "core-level shift in X-ray photoemission", "of": {"line": "O 1s", "reference": "IrO₂, in space group 136"}, "method": {"name": "r²SCAN without spin–orbit coupling, with a core electron taken out of one atom in a supercell of 48 atoms, and the valence electrons relaxed (ΔSCF). Our own script subtracts the reference crystal's result", "program": "VASP 6.6.1, with our DFT code and pydefect 0.10.1 for a charged supercell's images", "known_error": "In our tests on 16 lines of oxides with a gap, 11 shifts were 0.4 to 1.5 eV above the measured ones, by 1.1 on average, and the others, which were Ti's and those of the narrow-gap Bi₂O₂Se, were up to 0.8 below them."}, "notes": ["The hole leaves the supercell charged. The screening part includes a correction of +0.80 eV for its periodic images, with the electrons' permittivity of 2.9 to 3.0 that our DFT code gives in r²SCAN.", "Counted from the valence band's top, as the known error's measurements of such crystals are too, a shift tells as much of that top as of the atom's charge. Counted from the Fermi level, as most spectra are, the line would lie higher by up to that top's real distance from the conduction band. The top is r²SCAN's, whose error differs between kinds of state, so a small shift between two crystals with unlike tops may be the functional's.", "The sites of O are numbered as the structure lists them, and a value without a site is the mean over its atoms.", "A positive shift is a higher binding energy than the reference's. The initial-state part is from the level's depth in the ground state, and the screening part is positive where the hole is screened less well than in the reference. Satellites, vibrations and surfaces are left out.", "The level's depth is from the crystal's own cell, and the screening part from two runs of the supercell with the same settings, with the hole and without. There the hole's atom is a species of its own, and the others may have softer PAW files.", "The reference was calculated at its measured structure.", "The remaining notes are on the crystal's structure and ground state.", "The gap in r²SCAN is typically 20 to 30% too narrow, by our tests."], "values": {"binding_energy_from_the_valence_band_top_eV": 528.17, "binding_energy_shift_eV": -1.83, "initial_state_part_eV": -4.06, "screening_part_eV": 2.22, "binding_energy_from_the_valence_band_top_by_site_eV": {"O1": 529.1, "O2": 527.92, "O3": 528.06}, "binding_energy_shift_by_site_eV": {"O1": -0.9, "O2": -2.08, "O3": -1.94}, "initial_state_part_by_site_eV": {"O1": -3.2, "O2": -4.14, "O3": -4.23}, "screening_part_by_site_eV": {"O1": 2.3, "O2": 2.06, "O3": 2.29}, "counted_from": "the valence band's top", "reference_counted_from": "the Fermi level"}, "structure": {"cell": {"a": 8.175, "c": 5.318}, "sites": [["Sr", "4e", 0.1652, 0.6652, 0.4917], ["Mg", "2a", 0, 0, 0], ["Ge", "4e", 0.3572, 0.8572, 0.0505], ["O", "2c", 0, 0.5, 0.817], ["O", "4e", 0.3615, 0.8615, 0.7261], ["O", "8f", 0.0816, 0.1783, 0.7949]], "relaxed_in": "r²SCAN", "starting_structure": "a calculated one from the Materials Project"}, "ground_state": {"method": "r²SCAN", "program": "our DFT code", "energy_above_hull_meV_per_atom": 0, "magnetic_order": "none"}, "run_times": {"this_property": ["Our DFT code, r²SCAN DFPT permittivity and Born charges with their ground state (24 atoms, 24 k-points, further k-points of its own for the field's response): 29 s on 16 vCPUs (AMD EPYC).", "pydefect, image-charge correction: 2 s on 4 vCPUs (AMD EPYC).", "Its runs, timed or not, include those on its reference."]}}